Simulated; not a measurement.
{"property": "adsorption energy", "adsorbate": "CCTBA", "adsorbate_name": "dicobalt hexacarbonyl tert-butylacetylene", "adsorbate_formula": "C12H10Co2O6", "surface": "TiN(111), with a full layer of O in the places of the next N", "series": ["Adsorption of CCTBA on TiN(111), changing how the surface is ended"], "definition": "The energy of the slab with one adsorbate, less those of the relaxed clean slab and the free adsorbate, so that a negative one means binding. It has no zero-point, thermal or spin–orbit term.", "method": "Plane-wave PAW DFT, with a dipole correction and Gaussian smearing of 0.2 eV, extrapolated to none. r²SCAN+rVV10 relaxed the slabs at a cutoff of 570 eV with a shifted 2×2 mesh, and their energies are single points with a shifted 3×3 mesh. rev-vdW-DF2 and vdW-DF2 each relaxed the lowest structure and its references again, with no search of its own (so a looser form may be lower in it) and with the slab scaled to its own lattice, at 510 eV (570 for vdW-DF2). The free adsorbate is in a box, at Γ with 0.01 eV of smearing, relaxed from a conformer that the learned potential OrbMol chose. The DFT code's cutoffs are the middle of a smooth edge, and its single points have its search for lower electronic states. The slab's runs have no spin, and that with the adsorbate was tested for a magnetic state.", "slab": "The slab was cut from the bulk crystal, with 7 atomic layers, of which 4 are Ti. The lowest 3 are held at the bulk's places. A held layer of O covers its back. Its pattern was then repeated in a wider cell. Its cell has 76 Ti, 57 N and 38 O, and one adsorbate on one side, which is 0.68 per nm².", "search": "The learned potential PET-MAD with D3 and another learned potential proposed poses from 240 starts and 64 further moves. DFT took a few steps in 14 trials, and went on to relax 4. The search was for the whole molecule, and didn't look for its reactions, whose products may lie much lower. A further search with PET-MAD, from 80 more starts, let the molecule's ligands slip on its metal, and DFT's trials include its best whole poses. Starts were put in contact, so a barrier may lie between the gas and a structure here.", "known_errors": "This sort of face wasn't checked against measurements. On others r²SCAN+rVV10 mostly bound small adsorbates too strongly, with mean errors of 23% for atoms, radicals and CO on bare metals, 31% for other molecules there and 41% on bare conducting compounds. Against the RPA on its own structures, on Cu, Ru, Mo and TiN, r²SCAN+rVV10 bound molecules more strongly by 0.42 eV on average (44%, in 38 cases), and atoms and radicals by 0.45 eV (12%, in 17). rev-vdW-DF2 did so by 21% and 13%. In 70 random cases, two searches that were at least as thorough as this one differed by over 0.05 eV in five (by up to 1.2 eV, or about 50%), and in a sixth only one of them found a minimum with the molecule whole. So a lower structure is missed in a few per cent or more. In 25 cases, 1.3 to 2 times the area moved the energy by 0.02 eV on average (1%), and 0.19 at most. On ten metallic faces two more held layers moved CO's and O's energies by 0.06 eV on average (2%), and by 0.13 at most.", "notes": ["The full, ordered layer is an idealised ending."], "adsorption_energy_eV": {"r²SCAN+rVV10": -0.82, "rev-vdW-DF2": -0.68}, "log10_of_the_desorption_rate_per_s": {"about": "Only an estimate, which takes the binding energy for the barrier. Its prefactor of 1e16 per second is assumed, and could be off by two or three powers of ten. Each 0.1 eV of error in the energy is about another, and r²SCAN+rVV10 mostly binds too strongly, so the true rate is probably higher, and may lie outside the range. A reaction may come first.", "150 °C": {"r²SCAN+rVV10": 6, "range_over_the_functionals": [6, 8]}, "300 °C": {"r²SCAN+rVV10": 9, "range_over_the_functionals": [9, 10]}}, "in_r²SCAN+rVV10": {"geometry": {"about": "A bond here is a distance within 0.4 Å of the sum of two covalent radii, or 0.3 Å with H.", "binding": "No atom of it is within bonding distance of the surface, and it has no ordinary hydrogen bond.", "pair_that_comes_nearest_to_a_bond_ang": {"adsorbate H to surface Ti": 3.02}, "height_of_its_lowest_C_over_the_outermost_O_ang": 2.67, "its_most_changed_bonds_free_and_adsorbed_ang": {"Co–Co": [[2.445, 2.459]], "Co–C": [[1.944, 1.93], [1.966, 1.975], [1.94, 1.931], [1.965, 1.971]]}, "largest_move_in_the_slab_but_for_H_ang": {"Ti": 0.03}, "shortest_distance_to_its_periodic_images_ang": 5.7}, "parts_of_the_energy_eV": {"straining_the_slab": 0.01, "straining_the_adsorbate": 0.02, "between_its_periodic_images_without_the_slab": -0.02, "joining_the_two_in_those_shapes": -0.83}, "rVV10's_term_within_the_whole_eV": -0.72, "bader_charges_e": {"net_on_the_adsorbate's_atoms": 0.01}, "dipole_of_the_free_adsorbate_debye": 2.81, "work_function_clean_and_covered_eV": [5.63, 5.81], "d_band_centre_of_the_clean_site_from_the_fermi_level_eV": {"Ti": 0.69}, "other_relaxed_structures": [{"binding": "1 of its C is bonded to 1 Ti of the surface. Within the slab 3 Ti–N bonds opened.", "closest_bonds": ["adsorbate C (which had bonds to 1 C, 1 H and 2 Co) to surface Ti (which had 3 N and 3 O among its neighbours), 2.21 Å"], "energy_from_the_same_zero_eV": -0.77}], "structure": {"about": "In Å, from the slab's nearest atom, with z along the outward normal.", "cell_ang": [[13.02, 0.0, 0.0], [-6.51, 11.276, 0.0], [0.0, 0.0, 33.0]], "adsorbate": ["C 1.03 -2.84 3.76", "C 0.38 -1.53 4.23", "C -0.98 -1.37 3.54", "C 0.19 -1.55 5.75", "C 1.26 -0.39 3.80", "C 1.71 0.18 2.67", "Co 3.17 0.09 3.93", "C 3.45 -0.03 5.69", "O 3.62 -0.11 6.82", "C 4.38 1.23 3.28", "O 5.15 1.95 2.84", "C 3.91 -1.38 3.33", "O 4.39 -2.32 2.89", "Co 1.22 1.58 3.91", "C -0.38 1.92 3.29", "O -1.42 2.17 2.85", "C 1.01 1.83 5.66", "O 0.88 1.98 6.79", "C 2.05 3.02 3.27", "O 2.59 3.93 2.84", "H 0.35 -3.67 3.97", "H 1.96 -3.03 4.29", "H 1.23 -2.82 2.69", "H -0.86 -1.31 2.45", "H -1.61 -2.22 3.77", "H -1.49 -0.47 3.87", "H 1.15 -1.65 6.26", "H -0.29 -0.64 6.10", "H -0.43 -2.40 6.03", "H 1.66 0.09 1.61"], "nearest_atoms_of_the_slab": ["O 0.00 0.00 0.00", "O 2.74 -1.19 0.00", "O 2.40 1.78 0.00", "O 0.34 -2.97 0.01", "O -2.40 -1.78 0.01", "O 2.05 4.75 0.00", "Ti 1.03 -1.39 -0.95", "O 5.48 -2.37 0.00", "Ti 0.69 1.58 -0.94", "Ti 3.43 0.39 -0.94", "O 5.14 0.59 0.00", "O -0.34 2.97 0.00", "O 4.79 3.56 0.00", "O -2.74 1.18 0.01", "O 3.08 -4.15 0.01", "Ti -1.71 -0.20 -0.92", "O 7.54 2.37 0.01", "N 1.71 0.20 -2.17", "Ti 5.83 2.17 -0.90", "Ti 3.08 3.36 -0.91", "O -3.08 4.15 0.01", "Ti 3.77 -2.57 -0.91", "Ti -2.05 2.77 -0.90", "Ti -1.36 -3.17 -0.92"]}}, "as_the_other_functionals_relaxed_it": {"rev-vdW-DF2": {"lattice_longer_by_percent": 0.1, "distance_from_its_H_to_Ti_ang": 3.12}, "vdW-DF2": {"lattice_longer_by_percent": 2.5, "distance_from_its_H_to_Ti_ang": 3.15}}, "orbital_levels_from_the_vacuum_eV": {"about": "An empty level within 1.2 eV of the vacuum is left out.", "r²SCAN+rVV10": {"free_adsorbate": {"highest_filled": -6.08, "lowest_empty": -3.33}}}, "runs_below": "They are those on the slab with its adsorbate, and any that ran out of memory. The references' had like inputs, and are left out with their warnings. The first steps were stopped after six on purpose, which the DFT code can call a failure.", "run_times": ["relaxations with a learned potential, and not DFT (201 atoms): 63 s on one shared H100.", "search for poses with the learned potential PET-MAD-S 1.6.0 and D3, 2 runs (201 atoms): 1,870 to 3,131 s each on 16 vCPUs (AMD EPYC, Intel Xeon).", "run in the DFT code that needed more memory, 12 runs: 159 to 946 s each on 8 vCPUs (AMD EPYC, Intel Xeon).", "r²SCAN+rVV10 first steps from several poses in the DFT code, 4 runs (201 atoms): 1,007 to 2,505 s each on 16 vCPUs (AMD EPYC, Intel Xeon).", "r²SCAN+rVV10 relaxation, 6 runs (201 atoms): 308 to 1,667 s each on 16 vCPUs (AMD EPYC, Intel Xeon).", "r²SCAN+rVV10 single point (201 atoms): 2,316 s on 60 vCPUs (Intel Xeon).", "r²SCAN+rVV10 single point (201 atoms): 705 s on 32 vCPUs (Intel Xeon).", "rev-vdW-DF2 relaxation (201 atoms): 415 s on 16 vCPUs (AMD EPYC).", "rev-vdW-DF2 single point (201 atoms): 238 s on 32 vCPUs (Intel Xeon).", "vdW-DF2 relaxation (201 atoms): 1,820 s on 16 vCPUs (Intel Xeon).", "vdW-DF2 single point (201 atoms): 394 s on 32 vCPUs (Intel Xeon).", "run in the DFT code that needed more memory: 967 s on 16 vCPUs (AMD EPYC)."]}